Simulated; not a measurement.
{"title": "H* + H* → H₂(g), at the two atoms of one dimer (Si–H and Sn–H) on H-covered Si(001)-2×1", "sort": "recombinative desorption", "process": "epitaxy on Si from the vapour, or its doping, pretreatment or contamination", "equation": "H* + H* → H₂(g)", "surface": "H-covered Si(001)-2×1: rows of dimers, eight to a cell. Each dangling bond bears H. The site is the two atoms of one dimer (Si and Sn), which each bear H. In the equation, * marks a group on the surface.", "series": [{"series": "recombinative desorption, as the site's atoms change (reaction: H* + H* → H₂(g); crystal: Si; face: (001)-2×1; cover of the other sites: H; site: the two atoms of one dimer)", "what_changes": "the site's atoms", "here": "at the two atoms of one dimer (Si–H and Sn–H)"}, {"series": "recombinative desorption, as the cover of the other sites changes (reaction: H* + H* → H₂(g); crystal: Si; face: (001)-2×1; at the two atoms of one dimer (Si–H and Sn–H))", "what_changes": "the cover of the other sites", "here": "H"}, {"series": "recombinative desorption, as the reaction changes (crystal: Si; face: (001)-2×1; cover of the other sites: H; site: the two atoms of one dimer; site's atoms: Si and Sn)", "what_changes": "the reaction", "here": "H* + H* → H₂(g), at the two atoms of one dimer (Si–H and Sn–H)"}, {"series": "recombinative desorption, as the site changes (reaction: H* + H* → H₂(g); crystal: Si; face: (001)-2×1; cover of the other sites: H; site's atoms: Si and Sn)", "what_changes": "the site", "here": "at the two atoms of one dimer (Si–H and Sn–H)"}], "method": {"slab": "The slab has 7 atomic layers, and was built at the bulk's r²SCAN+rVV10 lattice constants. Its lowest two layers are held, as is the underside's ending of H. The top's reconstruction and cover were chosen, and weren't tested against others. For this record DFT relaxed all but the 64 held atoms of the slab's 160 (SnSi₁₁₁H₄₈), in a periodic cell of 15.37 by 15.37 Å at 90° (2.36 nm²) that is 25 Å high.", "dft": "Plane-wave PAW DFT in our DFT code, with a cutoff of 510 eV (around which the plane waves fade out), the single k-point (0.25, 0.25), Gaussian smearing of 0.02 eV and a dipole correction. Each gas is one molecule in a box, at the same cutoff. Structures were converged on r²SCAN+rVV10's own forces, to 0.03 eV/Å unless a doubt says otherwise, by our optimiser, in which a learned potential only chooses the next point. Each energy is then a single point with a search for lower electronic states, magnetic ones included. The values in HSE06-D3(BJ), rev-vdW-DF2 and RPBE are such single points on r²SCAN+rVV10's structures, and not those methods' own minima or saddles. RPBE has no dispersion term, so can put a state that dispersion binds, as it does a large adsorbed molecule, far too high.", "search": "Paths were searched with the potential PET-MAD (PET-MAD-S 1.6, learned from r²SCAN without spin), with D3(BJ) added. From 3 choices of reacting atoms it relaxed 95 poses with the bonds half made, tried to climb from 3 of them to saddles, and drove the bonds from 10 other starts, and found 5 paths, repeats included. One of the lowest paths was then tried in DFT. Each saddle has a negative curvature in DFT, and was followed down on both sides. A lower path, or another reaction altogether, may exist.", "clusters": "A value “on a cluster” is the slab's in HSE06-D3(BJ), plus the named method's less HSE06-D3(BJ)'s on H14Si8Sn, which is cut from each structure around the reacting atoms, with H on its 12 cut bonds. A gas is its own cluster. Those runs are our DFT code's, all-electron and scalar-relativistic, with the functionals in x2c-TZVPPall with added diffuse functions, and with no counterpoise correction. CCSD(T) is on restricted Hartree–Fock orbitals, with a frozen core and frozen natural orbitals, in x2c-TZVPPall, and MP2 adds the step to x2c-QZVPPall with diffuse functions, without extrapolating. Whatever the cluster leaves out, such as most of a molecule's binding by dispersion, stays the hybrid's. As a test of the cut, the change from r²SCAN+rVV10 to HSE06-D3(BJ) in the barrier differs by 0.00 eV between cluster and slab, or 0% of that value.", "zero_point_terms": "They are harmonic, from the vibrations of 8 atoms at and around the reacting bonds, with all the others held. Each is for r²SCAN+rVV10's own states, and needn't suit a method whose value is between others.", "warnings": "The optimiser's points go through the program's interface for dynamics, which can warn of a trajectory's energy whenever the search jumps to an unrelated structure. A real change of electronic state at a given structure shows against its single point, and is then listed as a doubt."}, "known_errors": ["This sort of step missed our check against measurements. Against 6 measured barriers to the desorption of H₂ from Si, Ge and diamond, and of HCl and HBr from Ge, with zero-point terms added and the lowest of our mechanisms for each, r²SCAN+rVV10 was off by 0.33 eV on average (15% of their mean size), and too high in 4. On the same structures the error was 0.34 eV (15%) in HSE06-D3(BJ), 0.43 eV (19%) in rev-vdW-DF2, 0.49 eV (21%) in RPBE. Of 8 differences over 0.3 eV between those cases, r²SCAN+rVV10 had the right sign in 8, and was off by 0.63 eV (39%) on average. Most of the references rest on desorption peaks with an assumed prefactor, and are uncertain by about 15%. The largest misses, on diamond, are each for one mechanism. ", "In 94 random steps of this kind, a second search with two to four times the tries found a path more than 0.1 eV lower, or one with no barrier, in 6, where barriers averaged 1.0 eV. Six slower ones hadn't ended, and neither search can find a mechanism that wasn't among its routes.", "On our structures, mostly of non-metals, VASP's single points repeated 133 of r²SCAN+rVV10's barriers to 0.008 eV on average (1% of their mean size), and 159 reaction energies to 0.012 eV (1%). A finer k-mesh moved such values by under 0.01 eV on average (under 1%), and by 0.17 eV at most.", "Energies are electronic ones, extrapolated to no smearing, with no zero-point, thermal or entropy terms and no spin–orbit coupling. They hold for this slab and coverage, and the slab's size wasn't varied for this case."], "doubts": ["Some of these results are doubtful; see the notes after them."], "reacting_bonds": {"site_and_mechanism": "the two groups join and leave", "bonds_to_form": ["H159–H160"], "bonds_to_break": ["Si11–H159", "Sn12–H160"], "pairs_that_the_search_drew_together": ["Si11–H160"]}, "outcome": "One saddle was found on the path.", "values": [{"quantity": "barrier", "definition": "The energy of the saddle less that of the surface before the step. The path itself starts 0.42 eV above the latter, and no barrier between those two was calculated.", "eV": {"r²SCAN+rVV10": 1.86, "CCSD(T) on a cluster": 2.05, "HSE06-D3(BJ)": 1.88, "rev-vdW-DF2": 1.65, "RPBE": 1.67, "ωB97M-V on a cluster": 2.08}, "agreement": "The slab's 3 methods with dispersion span 0.23 eV, or 12% of r²SCAN+rVV10's value.", "zero_point_term_to_add_eV": {"r²SCAN+rVV10": -0.07}}, {"quantity": "reverse barrier", "definition": "The energy of the saddle less that of the path's end.", "eV": {"r²SCAN+rVV10": 0.43, "CCSD(T) on a cluster": 0.63, "HSE06-D3(BJ)": 0.49, "rev-vdW-DF2": 0.55, "RPBE": 0.61, "ωB97M-V on a cluster": 0.57}, "agreement": "The slab's 3 methods with dispersion span 0.12 eV, or 28% of r²SCAN+rVV10's value.", "zero_point_term_to_add_eV": {"r²SCAN+rVV10": 0.01}}, {"quantity": "reaction energy", "definition": "The energy of the products apart less that of the surface before the step. It's negative where the step releases energy. The surface after is the lowest of 3 relaxed forms.", "eV": {"r²SCAN+rVV10": 1.5, "CCSD(T) on a cluster": 1.49, "HSE06-D3(BJ)": 1.48, "rev-vdW-DF2": 1.17, "RPBE": 1.04, "ωB97M-V on a cluster": 1.62}, "agreement": "The slab's 3 methods with dispersion agree on the sign, and span 0.33 eV, or 22% of r²SCAN+rVV10's value. RPBE, without dispersion, has the same sign as r²SCAN+rVV10.", "zero_point_term_to_add_eV": {"r²SCAN+rVV10": -0.12}}, {"quantity": "reaction energy before anything leaves", "definition": "The energy of the path's end less that of the surface before the step.", "eV": {"r²SCAN+rVV10": 1.43, "CCSD(T) on a cluster": 1.42, "HSE06-D3(BJ)": 1.38, "rev-vdW-DF2": 1.1, "RPBE": 1.06, "ωB97M-V on a cluster": 1.52}, "agreement": "The slab's 3 methods with dispersion agree on the sign, and span 0.33 eV, or 23% of r²SCAN+rVV10's value. RPBE, without dispersion, has the same sign as r²SCAN+rVV10.", "zero_point_term_to_add_eV": {"r²SCAN+rVV10": -0.07}}, {"quantity": "desorption energy of what leaves", "definition": "The energy of the products apart less that of the path's end. It includes the surface's relaxation afterwards, and no barrier to it was searched for.", "eV": {"r²SCAN+rVV10": 0.06, "CCSD(T) on a cluster": 0.07, "HSE06-D3(BJ)": 0.1, "rev-vdW-DF2": 0.07, "RPBE": -0.02, "ωB97M-V on a cluster": 0.1}, "agreement": "The slab's 3 methods with dispersion agree on the sign, and span 0.04 eV.", "zero_point_term_to_add_eV": {"r²SCAN+rVV10": -0.05}}], "rate_constants": {"about": "log₁₀ of rates in s⁻¹ over one saddle at one site, by harmonic transition-state theory. Each takes its method's energies, and r²SCAN+rVV10's quantum vibrations of the atoms that the zero-point terms cover, with those under 50 cm⁻¹ raised to that. The spread is that of the methods with dispersion. It isn't the whole error, since tunnelling, other paths, anharmonic motion and the other atoms' entropy are left out. None is given where a barrier is too low for the theory, or from a molecule that the method binds by under 3kT. They haven't been checked against measurements, and aren't rates of growth or etching.", "tables": [{"of": "From the surface before the step over the saddle.", "rates": [{"celsius": 400, "log10_per_second": {"r²SCAN+rVV10": -0.2, "CCSD(T) on a cluster": -1.6, "HSE06-D3(BJ)": -0.3, "rev-vdW-DF2": 1.4, "RPBE": 1.2, "ωB97M-V on a cluster": -1.8}, "spread_in_decades": 3.2}, {"celsius": 600, "log10_per_second": {"r²SCAN+rVV10": 3.0, "CCSD(T) on a cluster": 1.9, "HSE06-D3(BJ)": 2.9, "rev-vdW-DF2": 4.2, "RPBE": 4.0, "ωB97M-V on a cluster": 1.7}, "spread_in_decades": 2.5}, {"celsius": 800, "log10_per_second": {"r²SCAN+rVV10": 4.9, "CCSD(T) on a cluster": 4.0, "HSE06-D3(BJ)": 4.9, "rev-vdW-DF2": 5.9, "RPBE": 5.8, "ωB97M-V on a cluster": 3.9}, "spread_in_decades": 2.0}, {"celsius": 1000, "log10_per_second": {"r²SCAN+rVV10": 6.3, "CCSD(T) on a cluster": 5.5, "HSE06-D3(BJ)": 6.2, "rev-vdW-DF2": 7.1, "RPBE": 7.0, "ωB97M-V on a cluster": 5.4}, "spread_in_decades": 1.7}]}]}, "states": {"about": "All of these are r²SCAN+rVV10's, unless a key names another method. An atom's number is its place in the cell, and a bonded neighbour is any atom within about 1.3 times the sum of the covalent radii, which at a saddle can be a mere contact. Energies count from the surface before the step, with any arriving gas far away. An imaginary wavenumber is from DFT's curvature along a direction that the optimiser's model gave, so its size is a lower limit. Stiff vibrations are the harmonic ones above 1300 cm⁻¹, of the atoms around the reacting bonds alone. Bader's charges are left out where their basins were doubtful, and on a slab with covalent bonds between like atoms, where their signs can mislead. Löwdin's are on another scale, and are too positive by the electrons that their orbitals miss, as their mean shows. A slab's gap and edges are those of the whole thin slab at its k-points, surface states and underside included, so they aren't the material's own. Those points omit Γ, so they can overstate even the slab's gap, and serve only to compare states. Where a molecule has no bound empty level, its LUMO is a state of its box. The dipole is the whole cell's, and is positive where its positive end is on top.", "in_order": [{"state": "the surface before the step", "is": "a minimum", "energy_eV": 0.0, "lengths_Å": {"H159–H160": 3.96, "Si11–H159": 1.49, "Sn12–H160": 1.72, "Si11–H160": 3.71}, "stiff_vibrations_per_cm": [1868, 2161], "bonded_neighbours_Å": {"Si11": "H159 1.49, Si27 2.35, Si23 2.35, Sn12 2.63", "Sn12": "H160 1.72, Si24 2.57, Si28 2.57, Si11 2.63", "H159": "Si11 1.49", "H160": "Sn12 1.72"}, "loewdin_charges_e": {"Si11": 0.11, "Sn12": 0.28, "H159": -0.04, "H160": -0.07, "mean of all atoms": 0.04}, "gap_eV": {"r²SCAN+rVV10": 1.99, "HSE06-D3(BJ)": 2.44}, "band_edges_from_the_vacuum_eV": {"r²SCAN+rVV10": {"highest_filled": -5.36, "lowest_empty": -3.37}, "HSE06-D3(BJ)": {"highest_filled": -5.61, "lowest_empty": -3.17}}, "dipole_e_Å": 0.21}, {"state": "the path's start", "is": "a minimum", "energy_eV": 0.42, "lengths_Å": {"H159–H160": 2.35, "Si11–H159": 1.49, "Sn12–H160": 2.1, "Si11–H160": 1.56}, "other_bonds_since_the_reactants": "Si11–Sn12 parted"}, {"state": "the saddle", "is": "a saddle", "energy_eV": 1.86, "lengths_Å": {"H159–H160": 1.05, "Si11–H159": 1.63, "Sn12–H160": 2.44, "Si11–H160": 1.62}, "angles_deg": {"Si11–H159–H160": 70, "Sn12–H160–H159": 157}, "imaginary_wavenumber_per_cm": 942, "stiff_vibrations_per_cm": [1703, 1765], "bonded_neighbours_Å": {"Si11": "H160 1.62, H159 1.63, Si27 2.33, Si23 2.33, Sn12 2.82", "Sn12": "Si28 2.66, Si24 2.66, Si11 2.82", "H159": "Si11 1.63", "H160": "Si11 1.62"}, "loewdin_charges_e": {"Si11": 0.15, "Sn12": -0.02, "H159": 0.07, "H160": 0.14, "mean of all atoms": 0.04}, "gap_eV": {"r²SCAN+rVV10": 1.84, "HSE06-D3(BJ)": 2.24}, "dipole_e_Å": 0.27}, {"state": "the path's end", "is": "a minimum", "energy_eV": 1.43, "lengths_Å": {"H159–H160": 0.75, "Si11–H159": 3.03, "Sn12–H160": 4.21, "Si11–H160": 2.96}, "stiff_vibrations_per_cm": [4356], "bonded_neighbours_Å": {"Si11": "Si27 2.32, Si23 2.32, Sn12 2.65", "Sn12": "Si11 2.65, Si24 2.66, Si28 2.66", "H159": "H160 0.75", "H160": "H159 0.75"}, "loewdin_charges_e": {"Si11": 0.21, "Sn12": -0.01, "H159": 0.04, "H160": 0.05, "mean of all atoms": 0.04}, "gap_eV": {"r²SCAN+rVV10": 1.24, "HSE06-D3(BJ)": 1.66}, "dipole_e_Å": 0.19}, {"state": "the surface after the step", "is": "a minimum", "bonded_neighbours_Å": {"Si11": "Si23 2.32, Si27 2.32, Sn12 2.64", "Sn12": "Si11 2.64, Si24 2.66, Si28 2.66"}, "loewdin_charges_e": {"Si11": 0.2, "Sn12": 0.0, "mean of all atoms": 0.04}, "gap_eV": {"r²SCAN+rVV10": 1.15, "HSE06-D3(BJ)": 1.57}, "band_edges_from_the_vacuum_eV": {"r²SCAN+rVV10": {"highest_filled": -5.27, "lowest_empty": -4.11}, "HSE06-D3(BJ)": {"highest_filled": -5.46, "lowest_empty": -3.89}}, "dipole_e_Å": 0.16}, {"state": "the leaving gas", "is": "a molecule of H₂", "lengths_Å": {"H159–H160": 0.74}, "stiff_vibrations_per_cm": [4432], "bonded_neighbours_Å": {"H159": "H160 0.74", "H160": "H159 0.74"}, "loewdin_charges_e": {"H159": 0.04, "H160": 0.04, "mean of all atoms": 0.04}, "homo_lumo_gap_eV": {"r²SCAN+rVV10": 10.91, "HSE06-D3(BJ)": 11.49}}]}, "structures": {"about": "Positions in Å of the reacting groups and the atoms that hold them, with the vacuum along +z. The slab is periodic in its plane, so two bonded atoms may be printed a cell apart. The minima and saddles are r²SCAN+rVV10's.", "the path's start": "Si11 7.95 7.69 15.02; Sn12 11.47 7.69 15.62; Si23 7.77 5.73 13.75; Si24 11.45 5.77 13.80; Si27 7.77 9.64 13.75; Si28 11.45 9.61 13.80; H159 7.10 7.69 16.25; H160 9.37 7.69 15.66", "the saddle": "Si11 8.40 7.69 14.74; Sn12 11.07 7.69 15.62; Si23 7.79 5.68 13.74; Si24 11.42 5.77 13.81; Si27 7.79 9.70 13.74; Si28 11.42 9.61 13.81; H159 7.69 7.69 16.20; H160 8.74 7.69 16.32", "the path's end": "Si11 8.67 7.69 14.64; Sn12 11.12 7.69 15.65; Si23 7.77 5.74 13.76; Si24 11.45 5.78 13.82; Si27 7.77 9.64 13.76; Si28 11.45 9.60 13.82; H159 6.59 7.69 16.84; H160 7.23 7.69 17.23"}, "notes_on_the_results": {"doubts": ["As relaxed, the path's start differs from the surface as it was built and described: it has gained 1 Si–H bond and has lost 1 Si–Sn bond.", "The path's start lies 0.42 eV above the surface before the step. No path up to it was converged, so a higher saddle may lie there."]}, "run_times": ["relaxations with the learned potential PET-MAD and D3(BJ) (160 atoms): 54 s on 8 vCPUs (Intel Xeon).", "search for the step's paths with the learned potential PET-MAD and D3(BJ) (160 atoms): 617 s on 16 vCPUs (Intel Xeon).", "r²SCAN+rVV10 relaxation in our DFT code, with the learned potential PET-MAD choosing the steps, 4 runs (158 to 160 atoms): 75 to 107 s each on 16 vCPUs (AMD EPYC).", "r²SCAN+rVV10 single point in our DFT code, with a search for lower electronic states, 8 runs (158 to 160 atoms): 118 to 844 s each on 16 vCPUs (AMD EPYC, Intel Xeon).", "r²SCAN+rVV10 search for saddles and their ends in our DFT code, with the learned potential PET-MAD choosing the steps (160 atoms): 781 s on 16 vCPUs (Intel Xeon).", "r²SCAN+rVV10 relaxation of a molecule in our DFT code, with the learned potential PET-MAD choosing the steps (2 atoms): 17 s on 8 vCPUs (AMD EPYC).", "r²SCAN+rVV10 single point of a molecule in our DFT code, with a search for lower electronic states (2 atoms): 24 s on 8 vCPUs (Intel Xeon).", "rev-vdW-DF2 single point of a molecule in our DFT code, with a search for lower electronic states (2 atoms): 13 s on 8 vCPUs (Intel Xeon).", "RPBE single point of a molecule in our DFT code, with a search for lower electronic states (2 atoms): 8 s on 8 vCPUs (Intel Xeon).", "HSE06-D3(BJ) single point of a molecule in our DFT code, with a search for lower electronic states (2 atoms): 10 s on 8 vCPUs (Intel Xeon).", "rev-vdW-DF2 single point in our DFT code, with a search for lower electronic states (160 atoms): 85 s on 16 vCPUs (AMD EPYC).", "RPBE single point in our DFT code, with a search for lower electronic states (160 atoms): 72 s on 16 vCPUs (AMD EPYC).", "HSE06-D3(BJ) single point in our DFT code, with a search for lower electronic states (160 atoms): 20 s on one H200.", "rev-vdW-DF2 single points on 3 structures in our DFT code, with a search for lower electronic states (160 atoms): 215 s on 16 vCPUs (AMD EPYC).", "RPBE single points on 3 structures in our DFT code, with a search for lower electronic states (160 atoms): 256 s on 16 vCPUs (Intel Xeon).", "HSE06-D3(BJ) single points on 3 structures in our DFT code, with a search for lower electronic states (160 atoms): 65 s on one H200.", "r²SCAN+rVV10 force constants by finite differences in our DFT code, 4 runs (158 to 160 atoms): 420 to 750 s each on 16 vCPUs (AMD EPYC).", "r²SCAN+rVV10 force constants by finite differences in our DFT code (2 atoms): 28 s on 8 vCPUs (Intel Xeon).", "single points of a molecule or a capped cluster in HSE06-D3(BJ), ωB97M-V, r²SCAN+rVV10, in a triple-zeta basis, in our DFT code, 5 runs (2 to 23 atoms): 4 to 51 s each on 8 vCPUs (AMD EPYC, Intel Xeon).", "CCSD(T) of a molecule or a capped cluster in a triple-zeta basis, with MP2 in a quadruple-zeta one, in our DFT code, 4 runs (21 to 23 atoms): 89 to 119 s each on 32 vCPUs (AMD EPYC).", "CCSD(T) of a molecule or a capped cluster in a triple-zeta basis, with MP2 in a quadruple-zeta one, in our DFT code (2 atoms): 4 s on 8 vCPUs (AMD EPYC)."]}